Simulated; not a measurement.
{"formula": "Mg2CoO4", "space_group": "Fd-3m", "property": "electric field gradients and quadrupole couplings", "method": {"name": "r²SCAN+U (U = 2.3 eV on Co)", "program": "dft", "known_error": "In our tests on 74 crystals, none a known magnet or with a U, 83 quadrupole couplings lay typically 10% from the measured ones, but small ones can be far off, and in four salts with nearly degenerate d orbitals Fe's Mössbauer splittings were mostly 1.6 to 3 times too large."}, "notes": ["The gradients are for atoms at rest. Vzz is the tensor's principal value of largest size. A coupling is the size of eQVzz/h, for the isotope's tabulated quadrupole moment Q (Stone, IAEA, INDC(NDS)-0833, 2021).", "The gradients are those of the magnetic state, whose order, uneven filling of the orbitals or slight distortion can give a site a gradient or an asymmetry that the structure's symmetry forbids. Where it makes a site's atoms differ, the largest is given. An NQR line leaves out the hyperfine field of that order, which would split it.", "The remaining notes are on the crystal's structure and ground state.", "In our tests on oxides, the gap in r²SCAN with a U missed measured ones by 0.5 eV on average, and was about as often too wide as too narrow.", "r²SCAN+U can choose the wrong magnetic order, or give one to a crystal that really has none."], "caution": "Some of these results are doubtful; see the notes after them.", "values": {"sites": {"Mg": {"Vzz_1e21_V_per_m2": 0.47, "asymmetry": 0.04, "Vzz_axis": "along ⟨111⟩", "isotope": "25Mg", "quadrupole_coupling_size_MHz": 2.26, "highest_NQR_line_MHz": 0.678}, "Co": {"Vzz_1e21_V_per_m2": -0.21, "asymmetry": 0.88, "isotope": "59Co", "quadrupole_coupling_size_MHz": 2.08, "highest_NQR_line_MHz": 0.409}, "O": {"Vzz_1e21_V_per_m2": 5.46, "asymmetry": 0.0, "isotope": "17O", "quadrupole_coupling_size_MHz": 3.38, "highest_NQR_line_MHz": 1.01}}}, "structure": {"origin_choice": 2, "cell": {"a": 8.315}, "sites": [["Mg", "16c", 0, 0, 0], ["Co", "8b", 0.375, 0.375, 0.375], ["O", "32e", 0.2488, 0.2488, 0.2488]], "relaxed_in": "r²SCAN+U (U = 2.3 eV on Co)", "starting_structure": "a calculated one from the Open Quantum Materials Database"}, "ground_state": {"method": "r²SCAN+U", "program": "dft", "energy_above_hull_meV_per_atom": 138, "magnetic_order": "antiferromagnetic"}, "notes_on_the_results": {"notes": ["Among the atoms of Mg, Vzz lies along 4 different directions.", "Where the asymmetry is near 1, Vzz's sign and axis say little."]}, "run_times": {"this_property": ["r²SCAN+U single point with electric field gradients (28 atoms, 150 k-points, spin-polarised): 25 s on 16 vCPUs (AMD EPYC)."]}}